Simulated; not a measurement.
{"formula": "CuV2O6", "space_group": "P-1", "property": "lattice thermal conductivity", "of": {"temperature_K": 600}, "method": {"name": "the phonons' Boltzmann equation by relaxation times, with three-phonon and isotope scattering but none by spins, and wave-like tunnelling between branches, on forces from r²SCAN", "program": "The DFT code and phono3py 4.13, with our own scripts for the force constants", "known_error": "In our tests near 300 K, some in PBEsol, crystals that were too anharmonic for this method or had imaginary modes came out at 0.3 to 4 times the measured value."}, "notes": ["The crystal is taken as perfectly ordered, and any mixing of its elements on one kind of site, as in a solid solution, would usually lower the conductivity, and greatly if their masses differ widely.", "Wavevectors q are in the reciprocal axes of the conventional cell.", "The remaining notes are on the crystal's structure and ground state.", "r²SCAN can choose the wrong magnetic order, or give one to a crystal that really has none."], "caution": "Some of these results are doubtful; see the notes after them.", "structure": {"cell": {"a": 3.592, "b": 4.904, "c": 6.681, "alpha": 77.6, "beta": 86.51, "gamma": 73.87}, "sites": [["Cu", "1a", 0, 0, 0], ["V", "2i", 0.2122, 0.548, 0.681], ["O", "2i", 0.081, 0.8651, 0.752], ["O", "2i", 0.2856, 0.2825, 0.8877], ["O", "2i", 0.2733, 0.4688, 0.3986]], "relaxed_in": "r²SCAN", "starting_structure": "a calculated one from the Materials Project"}, "values": {"conductivity_W_per_m_K": null}, "ground_state": {"method": "r²SCAN", "program": "dft", "energy_above_hull_meV_per_atom": 0, "magnetic_order": "ferromagnetic", "kind_of_order_is_decided_in_this_method": false}, "notes_on_the_results": {"notes": ["The conductivity isn't settled, since the fitted force constants give imaginary phonons, among them one of 26i cm⁻¹ at q = (0, 0, 1/2) (in the Brillouin zone of P-1), with 46% of its kinetic energy on O, 35% on V and 19% on Cu, so the crystal may be unstable at 0 K in this method, though the fit's error can be as large in a soft mode.", "With the imaginary modes simply left out, phono3py gives 3.4 W/(m K) at 600 K, as a mean over directions, with principal values from 1.9 to 4.8. That is by relaxation times and tunnelling, and without four-phonon scattering. It may be far off, and counts as no value. In our test in DFT, five real crystals with modes of up to 110i cm⁻¹ came out at 0.3 to 1.9 times their measured conductivities.", "Heat that the spins carry is left out, and so is their scattering of phonons.", "A separate calculation of its harmonic spectrum, by frozen waves, found no imaginary mode at its own wavevectors.", "The remaining notes are on the crystal's structure and ground state.", "The magnetic order is undecided, since the lowest states are too close to rank with confidence.", "The gap depends on the order: in r²SCAN and on the same k-points, another state, with opposed spins and no net moment, has a gap that is 0.07 eV wider.", "Without a U, the gap in r²SCAN of a compound with moments on an open d shell can be several times too narrow."]}, "run_times": {"this_property": ["Drawing of randomly displaced supercells: 2 s on 4 vCPUs (AMD EPYC).", "r²SCAN single point, 162 runs (spin-polarised): from 20 s (27 atoms, 24 k-points) to 3.2 min (45 atoms, 3×3×3 k-mesh) on 16 vCPUs, summing to 2.3 h.", "PBEsol+U single point, 4 runs (9 atoms, spin-polarised): from 10 s (105 k-points) to 20 s (60 k-points, light settings) on 4 vCPUs, summing to 55 s.", "PBEsol+U single point (9 atoms, 378 k-points, spin-polarised): 26 s on 16 vCPUs (Intel Xeon).", "PBEsol+U search for the lowest filling of the orbitals, 2 runs (9 atoms, 24 k-points, spin-polarised, light settings): 10 to 25 s each on 4 vCPUs (Intel Xeon).", "PBEsol+U relaxation (9 atoms, 105 k-points, spin-polarised, 11 steps): 82 s on 16 vCPUs (Intel Xeon).", "PBEsol+U single point with band energies, 3 runs (9 atoms, 378 k-points, spin-polarised): from 30 s (bands at 30 k-points) to 35 s (bands at 67 k-points) on 16 vCPUs (AMD EPYC), summing to 1.7 min.", "PBEsol+U DFPT permittivity and Born charges with their ground state (9 atoms, 140 k-points, 336-point k-mesh for the field's response in a reduced basis, spin-polarised): 3.3 min on 16 vCPUs (Intel Xeon).", "phono3py, harmonic phonons, after a fit of force constants to given forces (9 atoms, 1,155 q-points): 79 s on 16 vCPUs (AMD EPYC).", "phono3py, phonon Boltzmann transport by relaxation times with three-phonon scattering, after a fit of force constants to given forces (9 atoms, 1,155 q-points): 7.3 min on 16 vCPUs (AMD EPYC).", "Together these used 41 vCPU-hours."]}}